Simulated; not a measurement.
{"material": "amorphous Ta₈₂Si₁₈ oxide", "nominal_atomic_percent": {"O": 70.67, "Si": 5.28, "Ta": 24.05}, "how_its_cells_were_made": "The learned potential PET-MAD-S 1.6 cooled 6 melts of about 100 atoms (starting temperature 4100 to 4500 K) at 90 to 98 K/ps, with its pressure corrected to DFT's, to 45% of their starting temperature, and then to 300 K in a few ps. VASP, in r²SCAN+rVV10 without spin, then relaxed each glass's atoms and volume at 0 K. Springs kept the hot anions from pairing. So fast a quench leaves more disorder than a real glass has, and the composition may really crystallise or unmix.", "cell": "Number 2 of 6. One cell's values scatter about the glass's.", "atoms_in_the_cell": {"O": 70, "Si": 5, "Ta": 24}, "structure": {"method": "A learned potential's quench, last relaxed in r²SCAN+rVV10 by our DFT code.", "cubic_cell_side_angstrom": 11.093, "positions_angstrom": {"O": [[4.32, 7.42, 8.29], [3.0, 4.94, 8.31], [6.33, 10.56, 7.75], [2.53, 10.81, 6.7], [9.3, 6.35, 8.01], [4.65, 7.9, 3.12], [7.82, 3.02, 3.61], [2.58, 9.24, 4.37], [10.7, 7.44, 4.5], [5.22, 2.68, 3.67], [5.14, 6.43, 5.26], [2.41, 7.92, 9.81], [1.08, 1.73, 5.4], [9.8, 5.91, 2.6], [5.5, 6.3, 0.77], [7.06, 6.21, 9.66], [8.0, 4.51, 1.11], [7.79, 6.99, 4.47], [5.78, 4.57, 8.0], [2.66, 3.05, 3.57], [9.53, 3.23, 5.69], [2.61, 6.41, 3.56], [0.85, 7.94, 7.74], [0.97, 4.66, 2.09], [1.91, 2.05, 9.24], [5.3, 8.86, 0.62], [9.64, 1.16, 3.95], [2.91, 6.83, 0.9], [10.54, 0.54, 0.73], [7.98, 0.35, 1.97], [6.44, 8.76, 9.54], [0.8, 5.86, 9.21], [9.81, 5.56, 10.96], [0.43, 0.17, 8.11], [2.55, 9.64, 1.32], [7.31, 5.09, 5.97], [5.44, 10.9, 2.58], [2.39, 4.09, 10.92], [0.66, 4.84, 4.76], [1.67, 10.79, 10.21], [8.92, 9.3, 5.81], [9.03, 0.78, 6.7], [0.75, 7.51, 1.94], [10.92, 3.06, 10.26], [8.16, 7.3, 0.95], [4.03, 2.98, 5.98], [3.52, 0.8, 4.46], [6.23, 5.35, 3.3], [8.59, 2.11, 0.02], [4.03, 10.11, 8.78], [0.99, 0.17, 3.12], [0.22, 10.22, 5.61], [4.37, 0.39, 10.94], [6.94, 0.12, 10.67], [4.14, 4.4, 1.93], [4.76, 8.94, 6.02], [1.89, 1.83, 1.09], [6.33, 2.04, 8.91], [7.45, 9.25, 3.33], [4.12, 1.46, 8.25], [9.95, 9.45, 2.87], [7.12, 0.48, 4.49], [8.41, 4.04, 8.83], [9.65, 9.12, 8.38], [6.87, 7.39, 7.29], [2.65, 7.0, 6.28], [10.99, 8.21, 10.61], [6.31, 2.27, 1.15], [6.75, 2.44, 6.28], [0.61, 3.68, 7.56]], "Si": [[6.6, 5.97, 4.8], [8.96, 5.89, 1.25], [7.43, 1.2, 0.65], [6.96, 10.73, 3.14], [3.84, 2.38, 4.48]], "Ta": [[2.55, 0.24, 8.44], [1.89, 10.93, 4.85], [5.61, 0.33, 9.26], [6.61, 7.47, 10.94], [5.61, 8.72, 7.75], [0.85, 1.28, 10.76], [10.32, 0.11, 2.6], [8.99, 8.4, 4.27], [4.15, 6.37, 2.14], [8.26, 1.81, 5.27], [3.74, 7.78, 4.91], [0.28, 3.33, 5.78], [2.39, 3.61, 1.75], [7.51, 5.65, 7.83], [0.54, 6.25, 3.37], [5.36, 2.89, 7.42], [10.55, 7.53, 8.88], [1.62, 8.22, 0.41], [1.58, 4.11, 9.22], [6.46, 3.56, 2.58], [9.14, 3.8, 10.48], [2.53, 6.85, 8.17], [4.34, 10.25, 1.2], [10.19, 10.44, 7.07]]}}, "density": {"method": "The volume that VASP's r²SCAN+rVV10 gave after the learned potential's quench.", "known_error": "It was 4% from the measured density (root mean square) in 45 oxide glasses and dense films.", "g_per_cm3": 6.82}, "thermal_conductivity": {"method": "Calculated by the harmonic theory of Allen and Feldman, in r²SCAN+rVV10 without spin, by our plane-wave PAW DFT code. That relaxed the cell's atoms again at its volume, to 0.003 eV/Å, and found its force constants by perturbation theory, at 500 eV and Γ. They were interpolated to 4×4×4 wavevectors, with the long-ranged forces of the Born charges. A mode's diffusivity sums its couplings to the others by the heat flux, and we gave that sum's delta function a Gaussian's standard deviation of 1.2 meV, which is four spacings of the lower half of the modes. The modes have Bose–Einstein statistics, and the structure is frozen at every temperature. Anharmonicity, the long free paths of sound waves, any electrons' heat and a film's interfaces are left out.", "known_error": "It usually reads low, and it failed its check on films. For about 55 bulk oxide glasses at room temperature, it gave a median 0.8 of the measured value, and 0.65 to 1.1 for eight in ten. About a quarter of those were measured as diffusivities, which we multiplied by our own heat capacities. For 19 oxide and nitride films the median was 0.8 too, but that range was 0.5 to 1.6, and it predicted the changes between one laboratory's films no better than assuming none. In–Zn and In–Ga–Zn oxides read 0.45 to 0.75, and no oxide of Hf or Zr could be checked. Other temperatures are nearly unchecked, and the cold values can be much lower still, as Si₃N₄'s was at 100 K.", "at_300_k_w_per_m_k": 0.602, "along_x_y_and_z_at_300_k_w_per_m_k": [0.602, 0.559, 0.645], "by_temperature_w_per_m_k": {"100 K": 0.329, "150 K": 0.432, "200 K": 0.505, "250 K": 0.56, "300 K": 0.602, "400 K": 0.66, "500 K": 0.695, "600 K": 0.718}}, "dielectric_response": {"method": "Perturbation theory in r²SCAN+rVV10 by our DFT code, on a shifted 2×2×2 mesh, with the ions' part from the harmonic modes at Γ. One soft mode can dominate that part in a cell.", "known_error": "These weren't themselves checked against measurements. In 356 oxide cells both constants were a median 2% above those of a method in VASP, whose static constant erred by about 25% against measured oxides. That one was 1.6 to 1.8 times too high for five of nine films with much La or Zr, and only 0.4 to 0.6 of the four highest measured constants, those of Nb₂O₅, SrTa₂O₆, LaLuO₃ and a bismuth borate.", "electronic_dielectric_constant": 3.96, "static_dielectric_constant": 16.3, "mean_born_charges_e": {"O": -2.34, "Si": 3.96, "Ta": 6.01}}, "run_times": ["r²SCAN+rVV10 relaxation, perturbation theory with a field and Allen–Feldman sums in our DFT code (99 atoms): 585 s on 16 vCPUs (AMD EPYC)."]}